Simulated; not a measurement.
{"formula": "CsAmNb2O7", "space_group": "Pmc2_1", "property": "magnetic ordering temperature, exchange couplings and magnons", "method": {"name": "r²SCAN fit to collinear orders' energies, with a classical Monte Carlo", "program": "The DFT code and UppASD 6.0.2", "known_error": "Our tests had too few crystals with such spins to give its error."}, "notes": ["These values belong to the calculated collinear order, which may well not be the real one, and another order would have others.", "The couplings are from the energies of collinear orders, with the relaxed crystal held. 16 runs were made, in cells of up to 44 atoms. The k-meshes have 32 to 64 points.", "The Curie–Weiss temperature is much rougher than an ordering temperature, and can have the wrong sign where couplings compete.", "With the same couplings, quantum spins S would have mean-field and Curie–Weiss temperatures (S + 1)/S times as large as these classical ones.", "The remaining notes are on the crystal's structure and ground state.", "Nearly all the compounds of Am from which the hull is built are copies of like elements' compounds, so a missing competing phase is likelier than usual.", "A partly filled 5f shell has several states in r²SCAN, and a calculation can end in one that is up to 0.1 eV per atom above the lowest, with another gap and another ranking of the magnetic orders. In our tests against measurement, r²SCAN bound trivalent americium too weakly, by about 0.8 eV for each Am atom, and tetravalent by 0.4. So it can make americium divalent where it really isn't.", "The ground state's moments on americium are the spins alone, without the orbital moments that spin–orbit coupling brings. In trivalent americium, the usual kind, the orbital moment cancels the spin, so americium may really have no moment.", "r²SCAN puts the filled 5f levels of americium too high and the empty ones too low, so the real gap may be much wider than r²SCAN's, as it was by 1.5 to 2 eV in our tests of three dioxides.", "r²SCAN can choose the wrong magnetic order, or give one to a crystal that really has none."], "caution": "Some of these results are doubtful; see the notes after them.", "values": {"curie_temperature_K": null}, "structure": {"cell": {"a": 11.345, "b": 5.426, "c": 5.457}, "sites": [["Cs", "2a", 0, 0.2391, 0], ["Am", "2b", 0.5, 0.2451, 0.0222], ["Nb", "4c", 0.2985, 0.2495, 0.4881], ["O", "2b", 0.5, 0.1778, 0.4602], ["O", "4c", 0.1445, 0.2936, 0.4963], ["O", "4c", 0.312, 0.058, 0.1698], ["O", "4c", 0.3536, 0.4614, 0.7645]], "relaxed_in": "r²SCAN", "starting_structure": "a guess, made by putting other elements into another crystal's structure, with its cell estimated from like compounds, by learned potentials and a fit to DFT's volumes"}, "ground_state": {"method": "r²SCAN", "program": "dft", "energy_above_hull_meV_per_atom": 15, "magnetic_order": "ferromagnetic", "kind_of_order_is_decided_in_this_method": false}, "notes_on_the_results": {"notes": ["Because of the f moments of Am, none of the figures below is given as a value.", "They are fitted to E = −Σ J e·e over pairs of unit vectors, so a positive J favours parallel spins. There are 6 couplings, out to 11.3 Å, which take in those of longer bonds. The fit has no separate term for one bond within that reach, at 7.70 Å, so its coupling is either missing or taken in by others. The fit misses the energies by 0.00 meV per spin, where those energies span 6.1 meV per spin. The spins are Am 6.0 μB, by the orders' net moments. Spin–orbit coupling is left out, and the functional describes the f moments of Am badly, so what follows may be far from the truth.", "The chief couplings in meV, each with the first atom's number of such neighbours: Am–Am +1.47 (2 at 3.81 Å), −0.50 (2 at 3.89 Å), +1.53 (2 at 5.43 Å), +1.02 (2 at 5.46 Å), +0.02 (2 at 7.70 Å), 0.00 (2 at 11.35 Å).", "All of one atom's couplings add up to: Am +7.07 meV.", "In the model this order is stable against every small turn, so no spiral, canting or other order lies lower.", "In a classical Monte Carlo (UppASD) it orders at 13 K, against 27 K in mean field. In one direction its order has next to no stiffness, since its layers or chains are hardly coupled or since couplings cancel, and a lone layer or chain of such spins never quite orders. So the Monte Carlo's figure is only an estimate: the temperature at which the order spreads across the finite sample that was simulated, or across one of its layers. Whether and where the real crystal orders would depend on its anisotropy and on quantum fluctuations, which are left out. The Curie–Weiss temperature is +27 K for these classical spins.", "Magnons, by UppASD's linear spin-wave theory without anisotropy: their band is 4.4 meV wide, and some spins twist almost freely, at least in one direction, so no stiffness is given for the long waves.", "The remaining notes are on the crystal's structure and ground state.", "The magnetic order is undecided, since the lowest states are too close to rank with confidence."]}, "run_times": {"this_property": ["r²SCAN single point, 16 runs (spin-polarised): from 55 s (22 atoms, 64 k-points) to 2.7 min (44 atoms, 32 k-points) on 16 vCPUs, summing to 25 min.", "UppASD, classical Heisenberg Monte Carlo temperature scan with the model's ground state and spin waves (2 spins and 12 couplings per cell, supercells of some thousands of spins): 39 s on 16 vCPUs (AMD EPYC).", "Together these used 6.9 vCPU-hours."]}}